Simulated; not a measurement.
{"formula": "LaAcO2Se", "space_group": "I4mm", "property": "band gap", "method": {"name": "HSE06, without phonons or spin–orbit coupling, but for the values that name the coupling", "program": "dft", "known_error": "In our tests on 150 semiconductors to which it gave 1 to 4 eV, HSE06 missed the measured gap by 0.3 eV on average, and was up to about 1 eV too narrow in ionic ones."}, "notes": ["The change that spin–orbit coupling makes to the gap is from HSE06 made self-consistent with it.", "In our tests on 16 gaps under 4 eV, HSE06 with the coupling was 0.2 eV narrower than measured on average, and it can be 1 eV narrower in an ionic crystal.", "Coordinates of k are in the reciprocal axes of the conventional cell."], "values": {"band_gap_eV": 3.47, "gap_type": "indirect", "valence_top_at": "Γ", "conduction_bottom_at": "zone-boundary point k = (0, 0, 1)", "least_direct_gap_eV": 3.6, "least_direct_gap_at": "zone-boundary point k = (0, 0, 1)", "band_gap_with_spin_orbit_eV": 3.29, "least_direct_gap_with_spin_orbit_eV": 3.4}, "structure": {"cell": {"a": 4.087, "c": 13.022}, "sites": [["La", "2a", 0, 0, 0], ["Ac", "2a", 0, 0, 0.3038], ["O", "4b", 0, 0.5, 0.4077], ["Se", "2a", 0, 0, 0.6531]], "relaxed_in": "r²SCAN", "starting_structure": "a calculated one from the Alexandria database"}, "ground_state": {"method": "r²SCAN", "program": "dft", "energy_above_hull_meV_per_atom": 7, "band_gap_eV": 3.03, "band_gap_with_spin_orbit_eV": 2.87, "magnetic_order": "none"}, "run_times": {"this_property": ["HSE06 single point with band energies (5 atoms, 75 k-points, bands at 3 k-points): 13 s on 16 vCPUs (Intel Xeon).", "HSE06 single point (5 atoms, 32 k-points): 5 s on 16 vCPUs (Intel Xeon).", "HSE06+SOC single point (5 atoms, 32 k-points): 78 s on 16 vCPUs (Intel Xeon).", "Together these used 26 vCPU-minutes."]}}